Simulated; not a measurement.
{"material": "amorphous Al₀.₇Sc₀.₃O₁.₅ on monolayer MoTe₂", "family": "amorphous insulators on monolayer channels", "design": {"channel": "MoTe2", "host": "Al", "guest": "Sc", "share": 0.3, "nitrogen": 0}, "what": "one cell of amorphous Al₀.₇Sc₀.₃O₁.₅", "formula": "Al32Sc14O69", "method": "Quenched from the melt with the learned potential PET-MAD, which also gave the vibrations, and relaxed with its cell in r²SCAN (our DFT code). The gap with vibrations is from one snapshot, so its difference from the gap at rest is noisy. A gap is at Γ. It passes over one filled level for every 20 anions, and up to as many empty ones that are spread over fewer than ten atoms. Our DFT code is version 0.2.0, and VASP is version 6.6.1, in our patched build r10. PET-MAD gives forces in two ways, as the gradient of its energy and by a quicker direct prediction, which needn't agree with it. This cell was quenched with the gradient, and the glasses in the method's own check against measurements with the direct forces. The optical permittivity is from r²SCAN in VASP.", "check_against_measurements": {"summary": "This method failed its check, against 20 barriers for holes by photoemission on MoS₂ and WS₂ of one or more layers. A change of insulator was 1.31 eV off (root mean square), where 0.5 was allowed and predicting no change gives 1.28. The values were 1.0 eV off, and the worst, one each of TiO₂ and ZnO, 2.5 eV. Three changes of channel on silica were 0.95 eV off, against 0.57. Six conduction edges by internal photoemission were from 0.4 eV too low to 1.4 eV too high. These figures are from before hydrogen was tethered to the anions in the melt. The channel's gap, which the barrier for electrons subtracts, is unchecked, as are the density, the permittivity and the bonds.", "properties": {}}, "caveats": ["By our own rule, a cell is partly crystallised if its cations' strongest Bragg peak is over half a perfect crystal's. Glassy ones have 0.15 to 0.4 of it, and some lie between.", "The hybrid's gaps of these glasses can miss those of real films by about 2 eV either way. Silica's is 9.9 eV against a measured 8.9 (Afanas'ev and Stesmans, 2000)."], "quench_ps": 13.8, "partly_crystallised": false, "density_g_cm3": 2.996, "optical_permittivity_zz": 2.969, "gap_ev": {"r2scan": 4.304, "hse06": 5.378, "dielectric_dependent_pbe0": 6.957, "dielectric_dependent_pbe0_with_vibrations": 6.664}, "cations": {"Al": {"anions_around": 4.344, "median_bond_angstrom": 1.794}, "Sc": {"anions_around": 5.857, "median_bond_angstrom": 2.132}}, "largest_force_left_ev_angstrom": 0.042, "structure_from_learned_potential": {"lattice_angstrom": [[11.297, 0.0, 0.0], [0.0, 11.297, 0.0], [0.0, 0.0, 11.297]], "sites_fractional": [["O", 0.9427, 0.3426, 0.0082], ["O", 0.0022, 0.4078, 0.7308], ["O", 0.2058, 0.3527, 0.8507], ["O", 0.871, 0.5898, 0.997], ["Al", 0.2711, 0.4941, 0.1548], ["O", 0.9947, 0.4454, 0.4187], ["O", 0.5623, 0.6351, 0.4361], ["Al", 0.2986, 0.3295, 0.5855], ["Sc", 0.6121, 0.5156, 0.8253], ["Al", 0.222, 0.089, 0.1685], ["O", 0.6885, 0.8126, 0.5841], ["Al", 0.6792, 0.0559, 0.8373], ["Al", 0.7591, 0.6113, 0.3193], ["O", 0.6446, 0.6738, 0.9157], ["Al", 0.6254, 0.2501, 0.9689], ["O", 0.7544, 0.501, 0.4365], ["Al", 0.033, 0.5312, 0.2922], ["Sc", 0.1288, 0.3311, 0.015], ["Al", 0.3327, 0.439, 0.8065], ["Al", 0.7695, 0.8594, 0.7164], ["O", 0.788, 0.758, 0.3491], ["O", 0.2213, 0.7989, 0.7051], ["O", 0.8507, 0.7606, 0.8094], ["O", 0.0553, 0.2783, 0.5718], ["Al", 0.1016, 0.8178, 0.233], ["Al", 0.436, 0.3613, 0.0342], ["O", 0.5815, 0.2001, 0.342], ["O", 0.5953, 0.5751, 0.6485], ["O", 0.8828, 0.5288, 0.2511], ["O", 0.6718, 0.4067, 0.9757], ["O", 0.2144, 0.8709, 0.9333], ["Al", 0.5666, 0.7163, 0.5751], ["O", 0.107, 0.4796, 0.1598], ["Sc", 0.0466, 0.6106, 0.0172], ["Sc", 0.9295, 0.1602, 0.0507], ["O", 0.3058, 0.5515, 0.2964], ["Sc", 0.3457, 0.8607, 0.1041], ["Al", 0.0808, 0.8999, 0.0116], ["O", 0.0465, 0.7673, 0.0911], ["O", 0.5119, 0.8938, 0.0409], ["O", 0.2696, 0.698, 0.5003], ["O", 0.5976, 0.3376, 0.5496], ["O", 0.2353, 0.2085, 0.6655], ["O", 0.8419, 0.2516, 0.4214], ["Al", 0.9265, 0.1972, 0.5384], ["Sc", 0.8027, 0.8961, 0.2163], ["O", 0.5452, 0.2724, 0.1136], ["O", 0.0569, 0.6092, 0.6086], ["O", 0.4518, 0.8002, 0.6188], ["O", 0.4412, 0.4949, 0.9079], ["Sc", 0.4169, 0.1756, 0.7709], ["Sc", 0.7438, 0.1283, 0.3184], ["Al", 0.5373, 0.0356, 0.0982], ["Sc", 0.0089, 0.7582, 0.7089], ["O", 0.7888, 0.8191, 0.0675], ["Sc", 0.1919, 0.1151, 0.4955], ["O", 0.2595, 0.9674, 0.5309], ["O", 0.2547, 0.5968, 0.0255], ["O", 0.1602, 0.1066, 0.3118], ["O", 0.2584, 0.8075, 0.2665], ["Al", 0.8017, 0.85, 0.4777], ["Al", 0.2425, 0.6798, 0.3503], ["O", 0.4434, 0.4919, 0.124], ["Al", 0.0426, 0.4455, 0.5748], ["O", 0.0098, 0.1876, 0.8209], ["O", 0.6665, 0.0256, 0.1892], ["O", 0.7561, 0.3368, 0.2319], ["O", 0.9036, 0.1057, 0.2179], ["O", 0.7145, 0.3895, 0.7557], ["O", 0.2858, 0.5716, 0.7411], ["O", 0.0761, 0.6738, 0.8623], ["O", 0.782, 0.984, 0.4017], ["O", 0.0077, 0.0776, 0.479], ["Al", 0.6807, 0.2683, 0.6634], ["Al", 0.2128, 0.5994, 0.6078], ["Al", 0.5554, 0.811, 0.9168], ["Al", 0.1065, 0.2791, 0.7351], ["O", 0.2889, 0.3483, 0.091], ["O", 0.8285, 0.222, 0.656], ["Al", 0.4209, 0.6156, 0.022], ["Sc", 0.2512, 0.7008, 0.8581], ["O", 0.4183, 0.7331, 0.9149], ["Al", 0.0096, 0.0494, 0.3249], ["O", 0.1614, 0.9482, 0.1356], ["Al", 0.9571, 0.0391, 0.8172], ["O", 0.4694, 0.2759, 0.9075], ["O", 0.7753, 0.188, 0.9221], ["O", 0.118, 0.173, 0.078], ["Al", 0.7946, 0.7194, 0.9508], ["Sc", 0.4957, 0.5908, 0.2697], ["O", 0.8152, 0.0068, 0.765], ["Al", 0.6012, 0.3265, 0.2463], ["O", 0.4379, 0.7094, 0.15], ["O", 0.6381, 0.898, 0.8172], ["Sc", 0.7855, 0.4681, 0.0946], ["O", 0.985, 0.9001, 0.2905], ["O", 0.8996, 0.8419, 0.5986], ["O", 0.4042, 0.3599, 0.6939], ["O", 0.0891, 0.6721, 0.3165], ["Al", 0.4992, 0.2837, 0.4393], ["O", 0.3348, 0.0313, 0.7953], ["O", 0.5253, 0.4172, 0.3533], ["O", 0.9687, 0.0004, 0.9714], ["Al", 0.3125, 0.8326, 0.5775], ["Al", 0.2162, 0.9387, 0.7871], ["Al", 0.8466, 0.3946, 0.3618], ["O", 0.2071, 0.4503, 0.5557], ["O", 0.3547, 0.2469, 0.4691], ["O", 0.0636, 0.9465, 0.759], ["Sc", 0.8711, 0.3242, 0.8227], ["O", 0.5869, 0.0944, 0.9621], ["O", 0.599, 0.1518, 0.7305], ["O", 0.6645, 0.5692, 0.2035], ["O", 0.3763, 0.0471, 0.1434], ["Al", 0.6138, 0.4953, 0.5079]]}, "structure_after_r2scan": {"lattice_angstrom": [[11.201, 0.029, 0.0], [0.029, 11.456, 0.006], [0.0, 0.006, 11.216]], "sites_fractional": [["O", 0.9411, 0.3424, 0.012], ["O", 0.9998, 0.4068, 0.7324], ["O", 0.2054, 0.355, 0.8502], ["O", 0.8745, 0.59, 0.9959], ["Al", 0.2705, 0.4952, 0.1543], ["O", 0.9955, 0.4441, 0.4181], ["O", 0.5663, 0.6343, 0.4337], ["Al", 0.296, 0.3269, 0.5843], ["Sc", 0.6133, 0.514, 0.8243], ["Al", 0.2216, 0.0878, 0.1691], ["O", 0.691, 0.807, 0.5868], ["Al", 0.6764, 0.0549, 0.8363], ["Al", 0.7576, 0.609, 0.3199], ["O", 0.6471, 0.6729, 0.9122], ["Al", 0.6254, 0.2504, 0.9691], ["O", 0.7542, 0.4973, 0.4358], ["Al", 0.0325, 0.5319, 0.2924], ["Sc", 0.1279, 0.3307, 0.0169], ["Al", 0.3326, 0.4405, 0.8045], ["Al", 0.7713, 0.8613, 0.7176], ["O", 0.7867, 0.7548, 0.3492], ["O", 0.2225, 0.8029, 0.7059], ["O", 0.8542, 0.7648, 0.8113], ["O", 0.0555, 0.2794, 0.5726], ["Al", 0.0989, 0.819, 0.2331], ["Al", 0.437, 0.3654, 0.0335], ["O", 0.5823, 0.2042, 0.3389], ["O", 0.5931, 0.5712, 0.6463], ["O", 0.8825, 0.5296, 0.2502], ["O", 0.6774, 0.4056, 0.9713], ["O", 0.2176, 0.8708, 0.9353], ["Al", 0.5687, 0.7122, 0.5747], ["O", 0.106, 0.481, 0.1586], ["Sc", 0.0505, 0.6152, 0.0185], ["Sc", 0.9285, 0.161, 0.0529], ["O", 0.304, 0.5532, 0.2964], ["Sc", 0.3448, 0.8608, 0.1049], ["Al", 0.0807, 0.9021, 0.0104], ["O", 0.0447, 0.7717, 0.0896], ["O", 0.5112, 0.8935, 0.0391], ["O", 0.2665, 0.697, 0.5006], ["O", 0.5968, 0.3358, 0.5484], ["O", 0.2356, 0.2074, 0.6674], ["O", 0.8419, 0.2505, 0.4214], ["Al", 0.9271, 0.1978, 0.5396], ["Sc", 0.7993, 0.8932, 0.2167], ["O", 0.5481, 0.2805, 0.113], ["O", 0.0554, 0.6073, 0.6094], ["O", 0.4528, 0.7974, 0.6141], ["O", 0.4415, 0.4958, 0.907], ["Sc", 0.4143, 0.178, 0.7722], ["Sc", 0.7421, 0.1245, 0.32], ["Al", 0.5365, 0.0326, 0.0966], ["Sc", 0.0118, 0.7603, 0.7076], ["O", 0.7848, 0.8153, 0.0682], ["Sc", 0.1935, 0.1121, 0.4972], ["O", 0.2621, 0.9656, 0.5302], ["O", 0.2542, 0.5993, 0.025], ["O", 0.16, 0.104, 0.3135], ["O", 0.2564, 0.8062, 0.2667], ["Al", 0.8019, 0.847, 0.4777], ["Al", 0.2396, 0.6798, 0.3495], ["O", 0.4421, 0.4948, 0.1235], ["Al", 0.0405, 0.4449, 0.5761], ["O", 0.0102, 0.1887, 0.8241], ["O", 0.6658, 0.0235, 0.1887], ["O", 0.7605, 0.3379, 0.2304], ["O", 0.9033, 0.1046, 0.2206], ["O", 0.7139, 0.3882, 0.752], ["O", 0.2865, 0.5728, 0.7396], ["O", 0.0778, 0.6781, 0.8623], ["O", 0.7775, 0.9798, 0.4031], ["O", 0.0075, 0.0777, 0.4822], ["Al", 0.6801, 0.2671, 0.6624], ["Al", 0.2119, 0.5953, 0.6055], ["Al", 0.5581, 0.8092, 0.917], ["Al", 0.1055, 0.2796, 0.7366], ["O", 0.289, 0.3518, 0.0907], ["O", 0.8288, 0.2202, 0.6582], ["Al", 0.4212, 0.6167, 0.0211], ["Sc", 0.2535, 0.7028, 0.8558], ["O", 0.4215, 0.7314, 0.9125], ["Al", 0.0092, 0.0475, 0.3276], ["O", 0.1595, 0.9496, 0.1368], ["Al", 0.9571, 0.0421, 0.818], ["O", 0.47, 0.2793, 0.9068], ["O", 0.7755, 0.1885, 0.9254], ["O", 0.1188, 0.1742, 0.0799], ["Al", 0.7968, 0.7178, 0.9508], ["Sc", 0.4958, 0.5925, 0.2682], ["O", 0.8147, 0.0075, 0.7657], ["Al", 0.605, 0.3312, 0.2465], ["O", 0.4387, 0.7105, 0.1486], ["O", 0.6378, 0.8988, 0.8177], ["Sc", 0.7912, 0.4658, 0.0923], ["O", 0.9831, 0.9002, 0.2944], ["O", 0.902, 0.8446, 0.5982], ["O", 0.4022, 0.3594, 0.6922], ["O", 0.0855, 0.6725, 0.3144], ["Al", 0.498, 0.2839, 0.4376], ["O", 0.336, 0.0337, 0.7996], ["O", 0.5248, 0.4186, 0.3551], ["O", 0.9677, 0.003, 0.9733], ["Al", 0.3121, 0.8304, 0.5754], ["Al", 0.219, 0.9401, 0.7889], ["Al", 0.8477, 0.3922, 0.3616], ["O", 0.2063, 0.4485, 0.5558], ["O", 0.3526, 0.2458, 0.4669], ["O", 0.0655, 0.95, 0.762], ["Sc", 0.8685, 0.3242, 0.8257], ["O", 0.5849, 0.0963, 0.9622], ["O", 0.5978, 0.1526, 0.73], ["O", 0.6636, 0.5649, 0.2027], ["O", 0.3764, 0.046, 0.1435], ["Al", 0.6115, 0.4917, 0.5049]]}, "run_times": ["r²SCAN and HSE06 on the channel in our DFT code, 2 runs (3 to 12 atoms): 17 to 235 s each on 16 vCPUs (AMD EPYC, Intel Xeon).", "melt and quench of the film with PET-MAD, 16 runs (172 atoms): 2,615 to 3,579 s each on 4 vCPUs (AMD EPYC).", "relaxation of the sheet on the film with PET-MAD and D3, 16 runs (208 atoms): 387 to 1,013 s each on 4 vCPUs (AMD EPYC, Intel Xeon).", "r²SCAN+rVV10 relaxation of the stack in our DFT code, 16 runs (208 atoms): 104 to 449 s each on 16 vCPUs (AMD EPYC, Intel Xeon).", "melt, quench and vibrations of the glass with PET-MAD, on its energy's gradient, 6 runs (115 atoms): 3,943 to 4,009 s each on 4 vCPUs (AMD EPYC).", "r²SCAN relaxation of the glass in our DFT code, 6 runs (115 atoms): 74 to 357 s each on 16 vCPUs (AMD EPYC, Intel Xeon).", "levels of the glass in our DFT code, once with HSE06 and twice with dielectric-dependent PBE0, 6 runs (115 atoms): 177 to 557 s each on 16 vCPUs (AMD EPYC, Intel Xeon)."]}